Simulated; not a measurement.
{"formula": "Cu2CdO4", "space_group": "I4_1/amd", "property": "spin–orbit splittings at the band edges", "method": {"name": "r²SCAN with spin–orbit coupling", "program": "dft", "known_error": "In our tests on 11 semiconductors with no atom heavier than tellurium, r²SCAN's split-off energies were typically 5% under the measured ones (in Carrier and Wei, arXiv:cond-mat/0403409), while its gaps are usually too narrow, and its spin splittings have had only one test against measurement (Sakano et al., arXiv:1205.3005)."}, "notes": ["The bands, and so the gap, were made self-consistent with spin–orbit coupling, with no atom moved.", "The crystal has an inversion, which with time reversal keeps every level twofold, so no band's spins are split.", "Coordinates of k are in the reciprocal axes of the conventional cell.", "The remaining notes are on the crystal's structure and ground state.", "The gap of an oxide of Zn, Cd, In or tetravalent Sn in r²SCAN is often half the real one."], "structure": {"origin_choice": 2, "cell": {"a": 5.452, "c": 11.532}, "sites": [["Cu", "8c", 0, 0, 0], ["Cd", "4b", 0, 0.25, 0.375], ["O", "16h", 0, 0.0279, 0.7609]], "relaxed_in": "r²SCAN", "starting_structure": "a calculated one from the Alexandria database"}, "values": {"r²SCAN_gap_without_the_coupling_eV": 0.8, "r²SCAN_gap_with_the_coupling_eV": 0.8, "valence_top_at": "Γ", "conduction_bottom_at": "near k = (0.49, 0.47, 0.45)", "valence_spin_splitting_meV": 0, "valence_spin_splitting_coefficient_α_eV_Å": 0, "conduction_spin_splitting_meV": 0, "conduction_spin_splitting_coefficient_α_eV_Å": 0}, "ground_state": {"method": "r²SCAN", "program": "dft", "energy_above_hull_meV_per_atom": 76, "magnetic_order": "none"}, "notes_on_the_results": {"notes": ["Without the coupling, neither edge is a threefold level that lies clear of the other bands, so no split-off energy is given.", "The remaining notes are on the crystal's structure and ground state.", "The crystal lies 76 meV per atom above another structure of this formula, one from the Materials Project in space group I4_1/a."]}, "run_times": {"this_property": ["r²SCAN+SOC single point with band energies (14 atoms, 5×5×5 k-mesh, with a search for the band edges over many further k-points): 16 s on 16 vCPUs (AMD EPYC)."]}}